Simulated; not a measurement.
{"formula": "Cu2O", "space_group": "Pn-3m", "property": "a dopant's or impurity's charge states, levels and formation energy", "of": {"defect": "La on Cu's site"}, "series": ["Guests on Cu's site in Cu2O (Pn-3m)", "La on Cu's site in different crystals"], "results": {"r²SCAN": {"method": {"name": "r²SCAN supercell at one k-point, searched from several starting structures in PBEsol, corrected for its size, and set against HSE06's band edges, with the energies of the states that are stable or nearly so from a larger supercell of 120 atoms", "program": "VASP 6.6.1 for the supercells and the alignment of the band edges, and our DFT code for the host's permittivities, gap in HSE06 and competing phases, with our own scripts for the search, the relaxations and the size correction", "known_error": "As it's run here, against 16 measured levels of s and p elements on a site (12 in Si or Ge), this method was 0.09 eV off on average, or 7% of the gap (34% at worst), where guessing mid-gap is 31% off. That passed our mark. It gave no value for 2 more. The tests of the method as it's run here weren't blind: the calculation, and our rules for which values count, were refined after results on those cases had been seen, though nothing was fitted to them. Formation energies were checked only for 8 interstitial 3d metals in Si, and were 0.43 eV (16%) from measured ones on average, and mostly too low.", "formation_energies": "They are VASP's, all raised by 0.14 eV, which is our DFT code's difference from it on single points at a charge of +2, each with its own elements. That is because VASP's PAW files here are lighter."}, "values": {"host_band_gap_in_HSE06_eV": 2.03, "stable_charges": [2, 1], "further_charges_may_be_stable": true, "transition_levels": [{"charges": "+2/+1", "above_valence_band_eV": null, "below_conduction_band_eV": null}], "formation_energy_with_fermi_level_at_valence_band_top_eV": {"+2": 1.44, "+1": null}, "formation_energy_with_fermi_level_in_mid_gap_eV": 3.47, "growth_for_these_energies": {"favours_the_defect": "most", "chemical_potentials_from_elements_at_0_K_eV": {"La": -6.88, "Cu": 0.0}, "in_equilibrium_with": ["the phases into which the crystal would decompose, in its place", "elemental Cu", "solid CuO from the Materials Project", "solid La₂CuO₄ from the Materials Project"]}}, "bader_charges": {"method": "Bader's partition of r²SCAN's density in our DFT code, on VASP's structures and spins, in units of e. They are usually much smaller than formal charges.", "by_the_cell's_charge": {"+2": {"guest": 2.0, "atom_that_it_replaces": 0.57, "nearest_neighbours": [{"element": "O", "count": 4, "mean_charge": -1.18, "in_the_perfect_crystal": -1.15}]}}}, "second_code": {"method": "Our DFT code repeated the stable states in r²SCAN as single points on VASP's structures and spins, with its own PAW files and its own energies of the elements. It then searched each for a lower electronic state, with the spin free and the atoms held. The structures, the band edges, any change in a larger supercell and any hydrogen-like estimate are taken from the first calculation, so those aren't checked.", "formation_energy_from_the_elements_in_mid_gap": {"VASP_eV": -3.54, "dft_eV": -3.4, "difference_as_percent": 3.8}, "search_by_charge": {"+2": "It found no state more than 0.05 eV lower."}}}, "HSE06": {"method": {"name": "HSE06 supercell at one k-point, with the atoms relaxed from where r²SCAN left them after a search in PBEsol, and corrected for its size, with r²SCAN's changes of energy in a larger supercell of 120 atoms", "program": "Our DFT code, after the semilocal runs in VASP 6.6.1, with our own scripts for the search, the relaxations and the size correction", "known_error": "As it's run here, against 18 measured levels of s and p elements on a site (13 in Si or Ge), this method was 0.08 eV off on average, or 9% of the gap (36% at worst), and mostly too high, where guessing mid-gap is 32% off. That passed our mark. The tests of the method as it's run here weren't blind: the calculation, and our rules for which values count, were refined after results on those cases had been seen, though nothing was fitted to them."}, "values": {"host_band_gap_eV": 2.03, "stable_charges": [2, 1, 0], "further_charges_may_be_stable": true, "transition_levels": [{"charges": "+2/+1", "above_valence_band_eV": 1.27, "below_conduction_band_eV": 0.76, "doubt": "One of its states may have a widely spread carrier, so it is less sure"}, {"charges": "+1/0", "above_valence_band_eV": null, "below_conduction_band_eV": null}]}}, "DD-RSH-CAM": {"method": {"name": "DD-RSH-CAM supercell at one k-point, with the atoms relaxed from where r²SCAN left them after a search in PBEsol, and corrected for its size, with r²SCAN's changes of energy in a larger supercell of 120 atoms", "program": "Our DFT code, after the semilocal runs in VASP 6.6.1, with our own scripts for the search, the relaxations and the size correction", "known_error": "As it's run here, against 16 measured levels of s and p elements on a site (13 in Si or Ge), this method was 0.10 eV off on average, or 10% of the gap (42% at worst), and mostly too high, where guessing mid-gap is 31% off. That passed our mark. It gave no value for 2 more. The tests of the method as it's run here weren't blind: the calculation, and our rules for which values count, were refined after results on those cases had been seen, though nothing was fitted to them."}, "values": {"host_band_gap_eV": 2.34, "stable_charges": null, "transition_levels": [{"charges": "+2/+1", "above_valence_band_eV": null, "below_conduction_band_eV": null}, {"charges": "+1/0", "above_valence_band_eV": null, "below_conduction_band_eV": null}]}}}, "agreement": "The functionals r²SCAN and HSE06 agree that this defect can turn positive (a donor level), but not on its charges: in r²SCAN it is stable at a charge of +2 and +1; in HSE06 at +2, +1 and 0. A level counts here however deep it is, and needn't dope the crystal. In r²SCAN a state at a disputed charge isn't counted, so that difference may not be real. Further charges may be stable in each. The defect has no settled list of charges in DD-RSH-CAM. No level has a value in two of them. Levels that aren't settled in r²SCAN, HSE06 and DD-RSH-CAM are left out of this comparison, and may differ more. These results aren't independent: the hybrids start from r²SCAN's structures and spins, or from each other's, and try no other charge, and r²SCAN takes HSE06's band edges.", "formation_energy_from_the_elements_in_mid_gap": {"about": "The guest comes from its element at 0 K, and any atom that it replaces returns to its own, so no compound limits their chemical potentials. The Fermi level is in the middle of HSE06's gap, and each method has its own lowest charge there. The elements have r²SCAN's structures and magnetic orders in each method, but for weak moments and moves worth under 0.05 eV, and any change that r²SCAN found in a larger supercell is added in each. Unless it's noted otherwise, the r²SCAN and rev-vdW-DF2 values are VASP's, shifted by our DFT code's difference from it on single points in r²SCAN. The HSE06 value comes from the same code and supercells as its levels, with no dispersion forces. The rev-vdW-DF2 value comes from single points in VASP on r²SCAN's structures and spins, at each charge within 0.5 eV of the lowest in r²SCAN. HSE06's and rev-vdW-DF2's formation energies haven't been checked against measurements. HSE06's value rests on elemental La, and a hybrid is poorly suited to a metal with partly filled d bands.", "r²SCAN": {"program": "VASP, shifted towards our DFT code", "charge": 2, "energy_eV": -3.4}, "HSE06": {"program": "our DFT code", "charge": 2, "energy_eV": -2.4, "by_charge_with_fermi_level_at_valence_band_top_eV": {"+2": -4.43, "+1": -3.16}}, "rev-vdW-DF2": {"program": "VASP, shifted towards our DFT code", "charge": 2, "energy_eV": -3.1}, "agreement": {"on_the_sign": "they agree", "spread_eV": 1.0, "spread_as_percent_of_the_mean_size": 34}}, "explaining_quantities": {"about": "These are for the first supercell, and the charges that came out stable, except those whose energy is only an estimate. Each functional relaxes from the last one's structure, and stops once it's predicted to gain under 8 meV more (16 in r²SCAN, after its first step), so distances may be a few hundredths of an Å off its own minimum, or still the last one's. One k-point can split bonds that should be equal, by as much as 6% for a soft centre in a narrow gap, and so a splitting of that size doesn't show a real distortion. A guest's move off its site may be false too. Orbitals are Kohn–Sham ones at the supercell's one k-point, which misses the band edges, and count from that functional's own valence-band top with no correction for the cell's charge, so they aren't transition levels. The nearest atoms needn't all be bonded.", "host_band_edges_on_r²SCAN's_structure_with_the_mean_potentials_aligned": {"r²SCAN": {"valence_band_top_eV": 0.0, "conduction_band_bottom_eV": 0.79}, "HSE06": {"valence_band_top_eV": -0.82, "conduction_band_bottom_eV": 1.21}}, "host_static_permittivity_in_r²SCAN_principal_values": [9.2, 9.2, 9.2], "r²SCAN": {"moments_and_shares": "within VASP's atomic spheres", "nearest_atoms_of_the_replaced_atom_Å": {"O": [1.84, 1.84]}, "by_charge": {"+2": {"nearest_atoms_Å": {"O": [2.27, 2.29, 2.43, 2.67]}, "guest_off_its_site_Å": 0.91, "largest_move_of_a_host_atom_Å": 0.85, "the_cell's_moment_μB": 0, "highest_filled_orbital": {"eV": -0.2, "percent_on_the_guest": 0}, "lowest_empty_orbital": {"eV": 0.97, "percent_on_the_guest": 1}}}}, "HSE06": {"moments_and_shares": "Hirshfeld's and Voronoi's, in our DFT code", "nearest_atoms_of_the_replaced_atom_Å": {"O": [1.84, 1.84]}, "by_charge": {"+2": {"nearest_atoms_Å": {"O": [2.26, 2.29, 2.43, 2.66]}, "guest_off_its_site_Å": 0.95, "largest_move_of_a_host_atom_Å": 0.82, "the_cell's_moment_μB": 0, "highest_filled_orbital": {"eV": -0.18, "percent_on_the_guest": 0}, "lowest_empty_orbital": {"eV": 2.17, "percent_on_the_guest": 3}}, "+1": {"nearest_atoms_Å": {"O": [2.28, 2.3, 2.41, 2.46]}, "guest_off_its_site_Å": 0.9, "largest_move_of_a_host_atom_Å": 0.88, "the_cell's_moment_μB": 1, "moment_on_the_guest_μB": 0.03, "highest_filled_orbital": {"eV": 1.36, "percent_on_the_guest": 2}, "lowest_empty_orbital": {"eV": 2.15, "percent_on_the_guest": 3}}}}, "DD-RSH-CAM": {"moments_and_shares": "Hirshfeld's and Voronoi's, in our DFT code", "nearest_atoms_of_the_replaced_atom_Å": {"O": [1.84, 1.84]}, "by_charge": {"+2": {"is_settled": false, "nearest_atoms_Å": {"O": [2.26, 2.29, 2.41, 2.64]}, "guest_off_its_site_Å": 0.99, "largest_move_of_a_host_atom_Å": 0.85, "the_cell's_moment_μB": 0, "highest_filled_orbital": {"eV": -0.11, "percent_on_the_guest": 0}, "lowest_empty_orbital": {"eV": 2.55, "percent_on_the_guest": 2}}, "+1": {"is_settled": false, "nearest_atoms_Å": {"O": [2.26, 2.28, 2.4, 2.44]}, "guest_off_its_site_Å": 0.87, "largest_move_of_a_host_atom_Å": 0.84, "the_cell's_moment_μB": 1, "moment_on_the_guest_μB": -0.01, "highest_filled_orbital": {"eV": 1.58, "percent_on_the_guest": 2}, "lowest_empty_orbital": {"eV": 3.01, "percent_on_the_guest": 3}}}}}, "structure": {"host": {"relaxed_in": "r²SCAN", "relaxed_by": "our DFT code", "origin_choice": 2, "cell": {"a": 4.247}, "sites": [["Cu", "4b", 0, 0, 0], ["O", "2a", 0.25, 0.25, 0.25]], "starting_structure": "a measured one from the Crystallography Open Database"}, "defect_in_r²SCAN": {"supercell_vectors_Å": [[0.0, -4.247, -8.493], [-8.493, 0.0, 4.247], [-4.247, 8.493, 0.0]], "the_16_nearest_atoms_from_the_guest_by_charge_Å": {"+2": [["O", -0.8, -0.99, -1.88], ["O", 1.59, 1.58, 0.46], ["O", -0.6, -0.73, 2.24], ["O", -2.36, 1.21, 0.25], ["O", 1.36, -2.64, 0.25], ["Cu", -2.24, 0.33, 2.01], ["Cu", -1.94, -2.16, -0.98], ["Cu", 0.43, -2.37, 1.92], ["Cu", 2.72, 0.55, 1.5], ["Cu", 0.56, 2.76, 1.46], ["Cu", -1.68, 2.63, -0.75], ["Cu", 2.64, -1.79, -0.75], ["Cu", -1.75, 0.13, -2.97], ["Cu", 0.41, 0.27, 3.44], ["Cu", 0.32, -1.94, -2.97], ["Cu", 2.68, 2.44, -0.73]]}}}, "notes": {"on all the methods": ["Charges from +2 to 0 were calculated, in a supercell of 54 atoms whose images lie 9.5 Å apart. There, at one mean-value k-point, away from Γ, VASP relaxed 14 defect structures with PBEsol, and then, with r²SCAN, the best at each charge that the defect held. A relaxation stops, often at its first step in the second functional, once it is predicted to gain under 4 meV more in the first or 8 meV in the second (16 after its first step), and that gain is counted. One that runs out of steps may have up to 50 meV left. The size correction (after Kumagai and Oba) uses a static permittivity of 9.2. Of the structures in PBEsol, 4 began from random distortions, at a charge of +2. Where PBEsol left other forms near the best there, the lowest few were relaxed in r²SCAN too. That stage found no clearly lower state that is counted. Since the first supercell's size can decide between close structures, two more of them, at a charge of +2, were relaxed in r²SCAN in a larger one too. No clearly lower state came of that.", "Only the nearest neighbours are listed, so longer bonds may be left out.", "Every value leaves out spin–orbit coupling, which in r²SCAN narrows the host's gap by 0.09 eV (11%).", "The host was relaxed with its symmetry kept. On a coarser k-mesh that both codes took, VASP's gap with the supercell's PAW files differs from our DFT code's in HSE06 by +0.007 eV (+0.4%), and in DD-RSH-CAM by +0.018 eV (+0.8%).", "DD-RSH-CAM's share of exact exchange comes from the electronic permittivity in r²SCAN, and wasn't made self-consistent. Fitted to the screening in the random-phase approximation on r²SCAN's bands, its inverse range is 1.37 Å⁻¹.", "The search can still miss a lower structure. In 91 settled defects of a random sample, twelve further random starting structures at each charge that they held lowered the least energy at some Fermi level by over 0.1 eV in 11, in r²SCAN's first supercell. The median of those falls was 0.4 eV (17% of the gap), and the largest 1.9 eV. Counting unstable charges too, 27 of 424 states fell by over 0.1 eV. This record's values include no such further random structures.", "To scale any error here, 0.1 eV is 4.9% of this crystal's gap in HSE06. The tests and other runs of ours that the methods' notes cite mostly used earlier builds of the programs."], "on r²SCAN": ["Aligned by the mean electrostatic potential, HSE06's valence-band top lies 0.82 eV below r²SCAN's, and its conduction-band bottom 0.42 eV above r²SCAN's, whose gap is 0.79 eV with the supercell's settings. Unless it is said below, a deep level stays put while those edges move, so its depth changes by that edge's shift.", "With r²SCAN, VASP also relaxed the states that are stable or nearly so in a larger supercell, of 120 atoms whose images lie 12.7 Å apart, and corrected them likewise. That changed their energies by −0.07 eV at +2. The results include those changes, while the structures are the first cell's. Any other charge takes the change of the nearest one that was repeated. Counting from the valence-band top, the first cell alone gave (+2/+1) not settled; (+1/0) not settled.", "The level (+2/+1) isn't settled: at a charge of +1, no state was found that holds its electron, but with a calculated band mass of 0.92 free-electron masses that would be bound too tightly for a hydrogen-like model. It isn't known whether the defect can turn negative.", "At a charge of +2, it has 4 O at 2.27 to 2.67 Å, where Cu had 2 O at 1.84 Å, and lies 0.9 Å off the site, and 2 Cu atoms have moved 0.8 to 0.9 Å away from the defect's site.", "These energies put the crystal 34 meV per atom above its competing phases of other formulas, so it is taken as level with them, which narrows the chemical potentials' range or fixes them.", "Where La has a partly filled d or f shell, its levels are less sure, since r²SCAN misplaces such a shell.", "These further numbers aren't settled. With a calculated band mass of 0.92 free-electron masses, a hydrogen-like model would bind the electron at a charge of +1 by roughly 0.59 eV, though it doesn't hold for so tight an orbit.", "Whether a charge more negative than +1 is stable isn't known, since that turns on an energy that this method can't give.", "These numbers aren't settled, and are only for information. With the Fermi level at the valence-band top, the formation energy came out at 3.23 eV or less at a charge of +1 and 5.11 eV or less at 0. A bound isn't a run's energy, but that of the next charge with a weakly bound carrier added.", "O₂ is taken as no richer than at 1000 K and 1 bar, and all else is at 0 K.", "The supercell's shape and volume were held, and the strain around this La reaches its images, so the formation energies may be too high or too low.", "The chemical potentials rest on energies at 0 K in r²SCAN, by our DFT code, of the elements, the host and any competing phases, each relaxed within its symmetry and searched for lower magnetic states in small cells. Those phases were picked from lists of known and predicted crystals by earlier calculations and learned potentials' estimates, so one may have been missed. Unmeasured cells that seem to be only the host with a little of the guest weren't counted."], "on HSE06": ["Our DFT code then relaxed the perfect cell and two of the defect's structures in HSE06, on the same lattice. The perfect cell's atoms moved by up to 0.01 Å, which gained 0.01 eV, and the defect's structures were given the same moves beforehand. The valence-band top is the perfect cell's highest level, moved by HSE06's step from its k-point to the true top, and the gap of 2.0 eV is HSE06's by our DFT code.", "A carrier that is widely spread in r²SCAN isn't shown to be localised in the hybrid. Such an electron's level is less sure, and for interstitial 3d metals in Si has come out too shallow.", "At each structure's end our DFT code searched for a lower electronic state, with the net spin free. The atoms were held in that search, so it can miss a state that is lower only once they have moved. For the states that count it found none more than 0.03 eV lower.", "With r²SCAN, VASP also relaxed the states that are stable or nearly so in a larger supercell, of 120 atoms whose images lie 12.7 Å apart, and corrected them likewise. That changed their energies by −0.07 eV at +2. HSE06 wasn't run in that cell, and its energies at those charges are given the same changes. Any other charge takes the change of the nearest one that was repeated.", "As the Fermi level rises through the gap, the defect's charge goes from +2 to +1, then 0. (+2/+1) lies 1.27 eV above the valence-band top and 0.76 eV below the conduction-band bottom. (+1/0) isn't settled: at a charge of 0, a further electron may well be held like the one before it, but this method can't show by how much. It isn't known whether the defect can turn negative.", "Counting from the valence-band top, the study from r²SCAN's energies, in the same gap, has (+2/+1) not settled; (+1/0) not settled. Not all of that study's levels are settled.", "At a charge of +2, it has 4 O at 2.26 to 2.66 Å, where Cu had 2 O at 1.84 Å, and lies 1.0 Å off the site, and 2 Cu atoms have moved 0.7 to 0.8 Å away from the defect's site. At a charge of +1, with one unpaired electron and 45% of the atoms' spin on four Cu, it has 4 O at 2.28 to 2.46 Å, where Cu had 2 O at 1.84 Å, and lies 0.9 Å off the site, and one Cu atom has moved 0.9 Å away from the defect's site.", "The defect's own relaxation in HSE06 gained 0.09 eV at +2 and 0.23 eV at +1.", "The following capture's numbers are only for information, and aren't settled, since a carrier has a wide orbital, which so small a cell confines. At a charge of +1 the defect can capture a hole from the valence-band top, which frees 1.27 eV. The atoms then move, by 9.8 amu^½ Å in mass-weighted distance, and give 0.15 eV to phonons, so the emission peaks at 1.12 eV. Of that relaxation, 0.05 eV is the correction for the cell's size, mostly for the ions' polarisation beyond it. The motion and its forces are only those within the cell. By the forces that set off that motion, the phonons' mean energy is 57 meV, and so the Huang–Rhys factor is 2.6. That makes the band 0.22 eV wide at half its height in the cold, and 0.24 eV at 300 K. The two states' parabolas cross 2.2 eV up, which is the classical barrier to capture without light. Any error in HSE06's gap passes into these energies.", "Where La has a partly filled d or f shell, its levels are less sure, since its starting structures and spins come from semilocal functionals, and a hybrid too can misplace such a shell."], "on DD-RSH-CAM": ["Our DFT code then relaxed the perfect cell and two of the defect's structures in DD-RSH-CAM, on the same lattice. The perfect cell's atoms moved by up to 0.01 Å, which gained 0.01 eV, and the defect's structures were given the same moves beforehand. The valence-band top is the perfect cell's highest level, moved by DD-RSH-CAM's step from its k-point to the true top, and the gap of 2.3 eV is DD-RSH-CAM's by our DFT code. DD-RSH-CAM's share of exact exchange falls from 100% at short range to 12% at long range, which is the inverse of the crystal's electronic permittivity, and is half way between at 0.3 Å. In our tests DD-RSH-CAM gives Cu₂O its measured gap, but makes those of CuCl, CuBr and CuI 0.5 to 0.8 eV too wide.", "A carrier that is widely spread in r²SCAN isn't shown to be localised in the hybrid. Such an electron's level is less sure, and for interstitial 3d metals in Si has come out too shallow.", "At each structure's end our DFT code searched for a lower electronic state, with the net spin held, since that search didn't finish in the perfect cell. The atoms were held in that search, so it can miss a state that is lower only once they have moved. For the states that count it found none more than 0.03 eV lower.", "With r²SCAN, VASP also relaxed the states that are stable or nearly so in a larger supercell, of 120 atoms whose images lie 12.7 Å apart, and corrected them likewise. That changed their energies by −0.07 eV at +2. DD-RSH-CAM wasn't run in that cell, and its energies at those charges are given the same changes. Any other charge takes the change of the nearest one that was repeated.", "As the Fermi level rises through the gap, the defect's charge seems to go from +2 to +1, then 0. (+2/+1) isn't settled, and came out 1.24 eV above the valence-band top and 1.10 eV below the conduction-band bottom. (+1/0) isn't settled: at a charge of 0, a further electron may well be held like the one before it, but this method can't show by how much. It isn't known whether the defect can turn negative.", "Counting from the valence-band top, the study from r²SCAN's energies, in HSE06's gap of 2.0 eV, has (+2/+1) not settled; (+1/0) not settled. Not all of that study's levels are settled.", "At a charge of +2, it has 4 O at 2.26 to 2.64 Å, where Cu had 2 O at 1.84 Å, and lies 1.0 Å off the site, and 2 Cu atoms have moved 0.7 to 0.8 Å away from the defect's site. At a charge of +1, with one unpaired electron, it has 4 O at 2.26 to 2.44 Å, where Cu had 2 O at 1.84 Å, and lies 0.9 Å off the site, and one Cu atom has moved 0.8 Å away from the defect's site.", "The defect's own relaxation in DD-RSH-CAM gained 0.16 eV at +2 and 0.34 eV at +1.", "The following capture's numbers are only for information, and aren't settled, since its level isn't. At a charge of +1 the defect can capture a hole from the valence-band top, which frees 1.24 eV. The atoms then move, by 9.5 amu^½ Å in mass-weighted distance, and give 0.20 eV to phonons, so the emission peaks at 1.04 eV. Of that relaxation, 0.05 eV is the correction for the cell's size, mostly for the ions' polarisation beyond it. The motion and its forces are only those within the cell. By the forces that set off that motion, the phonons' mean energy is 56 meV, and so the Huang–Rhys factor is 3.6. That makes the band 0.25 eV wide at half its height in the cold, and 0.28 eV at 300 K. The two states' parabolas cross 1.4 eV up, which is the classical barrier to capture without light. Any error in DD-RSH-CAM's gap passes into these energies.", "Where La has a partly filled d or f shell, its levels are less sure, since its starting structures and spins come from semilocal functionals, and a hybrid too can misplace such a shell. "]}, "run_times": ["HSE06 single point, with a search for lower states, in our DFT code, 2 runs (54 atoms): 136 to 329 s each on 8 vCPUs (AMD EPYC).", "HSE06 relaxation, with a search for lower states, in our DFT code, 4 runs (54 atoms): 165 to 3,168 s each on 8 vCPUs (AMD EPYC, Intel Xeon).", "HSE06 band edges of the host in our DFT code (6 atoms): 7 s on 16 vCPUs (AMD EPYC).", "DD-RSH-CAM single point, with a search for lower states, in our DFT code, 2 runs (54 atoms): 201 to 2,139 s each on 8 vCPUs (AMD EPYC).", "DD-RSH-CAM relaxation, with a search for lower states, in our DFT code, 4 runs (54 atoms): 234 to 5,470 s each on 8 vCPUs (AMD EPYC, Intel Xeon).", "DD-RSH-CAM band edges of the host in our DFT code (6 atoms): 8 s on 16 vCPUs (AMD EPYC).", "HSE06 single point of a reference in our DFT code, 2 runs (1 to 4 atoms): 38 to 67 s each on 8 vCPUs (AMD EPYC).", "r²SCAN single point, with a search for lower states, in our DFT code, 2 runs (54 atoms): 40 to 105 s each on 8 vCPUs (AMD EPYC, Intel Xeon).", "r²SCAN single point of a reference in our DFT code, 2 runs (1 to 4 atoms): 4 to 5 s each on 8 vCPUs (AMD EPYC)."]}